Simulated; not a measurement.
{"formula": "Co8O2(TeO6)(AsO4)2", "space_group": "P2_1/c", "property": "relaxed structure and formation energy", "method": {"name": "r²SCAN+U (U = 2.3 eV on Co)", "program": "dft", "known_error": "On oxides and halides with a U in our tests, it missed measured formation enthalpies by 0.03 eV per atom and volumes by 1% on average. Its competing phases and elements may have used one too. Put on one zero, their energies agreed within 0.13 meV per atom in nine of ten, but about one magnetic run in fifty ended in another state."}, "notes": ["A learned potential took the relaxation's first steps, and DFT finished it. No distortion of lower symmetry was looked for, except any that an order of spins or orbitals brings, so the crystal may be unstable against one.", "The values with spin–orbit coupling rest on a further run, with no atom moved and the spins started along c. All the others leave it out.", "The hull is built from a list of measured and predicted phases of these elements, in the same method. Most of those were relaxed by a learned potential and then loosely by DFT, which in a few left the potential's cell as it was.", "The energies of the metals with a U, and of O₂, F₂ and Cl₂, each have a shift that is fitted to measured formation enthalpies.", "A label such as Co1 counts that element's sites, in the structure's order.", "The crystal's structure is within 0.1 Å of space group Cmce.", "Our list of phases has no other structure of this formula, so none was compared.", "In our tests on oxides, the gap in r²SCAN with a U missed measured ones by 0.5 eV on average, and was about as often too wide as too narrow.", "r²SCAN+U can choose the wrong magnetic order, or give one to a crystal that really has none.", "With a U, an order of the d orbitals can distort a crystal far more than it really does."], "caution": "Some of these results are doubtful; see the notes after them.", "values": {"formation_energy_eV_per_atom": -1.376, "energy_above_hull_meV_per_atom": 0, "band_gap_eV": 1.72, "gap_is_direct": true, "least_direct_gap_eV": 1.72, "density_g_per_cm3": 5.49, "volume_Å3_per_atom": 11.27, "magnetic_order": "antiferromagnetic", "kind_of_order_is_decided_in_this_method": true, "net_moment_μB_per_formula_unit": 0.0, "formation_energy_with_spin_orbit_eV_per_atom": -1.373, "band_gap_with_spin_orbit_eV": 1.72, "dimensions_of_bonding": 3, "is_polar": false, "nearest_neighbours_Å": {"As–O": 1.68, "Te–O": 1.93, "Co–O": 1.96}, "neighbours": {"Co1": "4 O (1 at 1.96, 2 at 1.97 and 1 at 2.00 Å) [CoO₄ tetrahedron, angles 103 to 117°]", "Co2 and Co3": "6 O at 2.03 to 2.30 Å [CoO₆ octahedron, uneven bonds, angles 72 to 109°]", "Co4": "6 O at 2.07 to 2.15 Å [CoO₆ octahedron, angles 82 to 96°]", "As": "4 O (1 at 1.68, 2 at 1.69 and 1 at 1.73 Å) [AsO₄ tetrahedron, angles 106 to 113°]", "Te": "6 O (4 at 1.93 and 2 at 1.94 Å) [TeO₆ octahedron, angles 87 to 93°]", "O1 and O2": "1 Te at 1.93 to 1.94 Å and 3 Co at 1.97 to 2.30 Å", "O3": "1 Te at 1.93 Å and 3 Co (1 at 1.97 and 2 at 2.25 Å)", "O4": "5 Co at 2.03 to 2.15 Å", "O5, O6, O7 and O8": "1 As at 1.68 to 1.73 Å and 2 Co at 1.96 to 2.09 Å"}, "shortest_distances_of_other_pairs_Å": {"Co–Co": 2.83}, "lowest_mixture_of_other_formulas": [{"formula": "Co7O2(AsO6)(AsO4)", "space_group": "Imma", "share_of_atoms": 0.389, "formation_energy_eV_per_atom": -1.394, "structure_is_from": "the Materials Project"}, {"formula": "Co3TeO6", "space_group": "C2/c", "share_of_atoms": 0.37, "formation_energy_eV_per_atom": -1.3, "structure_is_from": "the Materials Project"}, {"formula": "Co3(AsO4)2", "space_group": "P2_1/c", "share_of_atoms": 0.241, "formation_energy_eV_per_atom": -1.437, "structure_is_from": "the Materials Project"}], "energy_above_that_mixture_meV_per_atom": -6}, "measured": ["Measured at an unlisted temperature, in space group Cmce: a = 6.020 Å, b = 23.763 Å and c = 8.481 Å (Zeitschrift für Naturforschung B 52, 643, 1997; COD 2002824). The relaxed volume is 0.3% larger. The relaxed crystal is less symmetric than the measured one: its cell's shape differs by strains of up to 0.3%, and its atoms are displaced by up to 0.04 Å.", "Measured on Co8TeAs2O16 (Cmce): volume 11.23 Å³/atom (diffraction)."], "structure": {"cell": {"a": 12.238, "b": 8.494, "c": 6.033, "beta": 104.05}, "sites": [["Co", "4e", 0.1153, 0.1268, 0.555], ["Co", "4e", 0.1494, 0.7458, 0.3229], ["Co", "4e", 0.2721, 0.0272, 0.1353], ["Co", "4e", 0.3877, 0.7497, 0.9419], ["As", "4e", 0.3797, 0.1086, 0.6882], ["Te", "2a", 0, 0, 0], ["O", "4e", 0.0172, 0.7274, 0.5099], ["O", "4e", 0.1165, 0.0041, 0.8333], ["O", "4e", 0.1186, 0.0063, 0.2777], ["O", "4e", 0.2619, 0.7181, 0.6285], ["O", "4e", 0.2632, 0.23, 0.6297], ["O", "4e", 0.3717, 0.5054, 0.4127], ["O", "4e", 0.3729, 0.505, 0.9561], ["O", "4e", 0.4929, 0.2273, 0.7467]], "relaxed_in": "r²SCAN+U (U = 2.3 eV on Co)", "before_relaxation": {"source": "a measured one from the Crystallography Open Database", "space_group": "Cmce", "cell": {"a": 6.02, "b": 23.763, "c": 8.481}, "sites": [["Co", "8e", 0.25, 0.0743, 0.25], ["Co", "8e", 0.25, 0.194, 0.25], ["Co", "8f", 0, 0.0583, 0.6281], ["Co", "8f", 0, 0.1348, 0.9739], ["As", "8f", 0, 0.1902, 0.6091], ["Te", "4a", 0, 0, 0], ["O", "8f", 0, 0.0084, 0.2295], ["O", "8f", 0, 0.1303, 0.2188], ["O", "8f", 0, 0.131, 0.7338], ["O", "8f", 0, 0.2471, 0.7278], ["O", "16g", 0.2242, 0.0587, 0.9924], ["O", "16g", 0.2295, 0.1862, 0.4954]]}}, "notes_on_the_results": {"notes": ["The crystal's relaxation began in space group Cmce with 54 atoms in the primitive cell, and didn't keep that symmetry.", "Through its 4 to 6 O, each Co shares edges with 0 to 5 Co and 0 to 2 Te, and corners with 2 to 7 Co (Co–O–Co 116 to 166°), 0 to 4 As and 0 to 3 Te. Through its 4 O, As shares corners with 8 Co. Through its 6 O, Te shares edges with 6 Co, and corners with 6 Co.", "The formation energy is relative to Co's fitted energy, black As (not its usual form), trigonal Te and O₂'s fitted energy.", "The relaxed crystal is itself among the listed phases, one from the Materials Project, and the Materials Project or the COD lists a sample in its space group.", "Occupations of the d shells' natural orbitals, out of 1 for each spin, with U = 2.3 eV on Co: Co2, majority 1.00 × 3, 0.99 × 2 and minority 0.99 × 2, 0.15, 0.09, 0.05; Co4, majority 1.00 × 3, 0.99 × 2 and minority 0.99 × 2, 0.12, 0.11, 0.04; Co1, majority 1.00 × 2, 0.99 × 3 and minority 0.99 × 2, 0.11, 0.09, 0.08; Co3, majority 1.00 × 3, 0.99 × 2 and minority 1.00, 0.99, 0.13, 0.09, 0.04.", "The electrons with a U may settle in several states, and this is the lowest that a search found in this cell. The orbitals with a U have less symmetry than the starting structure, and the atoms were free to follow.", "The band gap is direct, at Γ. The valence bands are as high at the zone-boundary point k = (0.5, 0, 0), to within 0.01 eV. Here k is in the reciprocal axes of the conventional cell."]}, "run_times": {"relaxation_and_ground_state": ["The learned potential PET-OMat, first guess at the structure, which DFT may not use (54 atoms): 12 s on 4 vCPUs (Intel Xeon).", "r²SCAN+U single point, 4 runs (54 atoms, spin-polarised): from 1.8 min (20 k-points) to 9.0 min (16 k-points) on 4 vCPUs, summing to 23 min.", "r²SCAN+U single point, 72 runs (light settings): from 21 s (54 atoms, 12 k-points, spin-polarised) to 2.0 min (54 atoms, 16 k-points, spin-polarised) on 16 vCPUs, summing to 62 min.", "r²SCAN+U search for the lowest filling of the orbitals (54 atoms, 6 k-points, spin-polarised, light settings): 16 min on 16 vCPUs (AMD EPYC).", "r²SCAN+U search for the lowest filling of the orbitals (54 atoms, 4 k-points, spin-polarised, light settings): 3.1 min on 4 vCPUs (AMD EPYC).", "r²SCAN+U relaxation, 3 runs (54 atoms, spin-polarised): from 1.8 min (16 k-points, 2 steps) to 6.6 min (20 k-points, 5 steps) on 4 vCPUs (Intel Xeon), summing to 14 min.", "r²SCAN+U relaxation, 3 runs (54 atoms, 72 k-points, spin-polarised): from 2.4 min (2 steps) to 6.3 min (6 steps) on 16 vCPUs (AMD EPYC), summing to 11 min.", "r²SCAN+U search for the lowest filling of the orbitals, with its SCF unconverged (54 atoms, 4 k-points, spin-polarised, light settings): 8.8 min on 4 vCPUs (AMD EPYC 7R43).", "r²SCAN+U single point with band energies, 3 runs (54 atoms, spin-polarised): from 50 s (12 k-points, bands at 13 k-points) to 3.7 min (72 k-points, bands at 54 k-points) on 16 vCPUs (AMD EPYC), summing to 7.9 min.", "r²SCAN+U+SOC single point with band energies (54 atoms, 12 k-points, bands at 13 k-points): 17 min on 32 vCPUs (AMD EPYC).", "Together these used 38 vCPU-hours."]}}